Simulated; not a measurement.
{"formula": "Li2FeGeO4", "space_group": "Pmn2_1", "property": "orbital make-up of the electronic states", "method": {"name": "r²SCAN+U (U = 2.5 eV on Fe), with Löwdin's projections of the states", "program": "our DFT code", "known_error": "In our tests on eleven compounds of Cr to Ni, VASP's U, which acts on other orbitals than our DFT code's, gave the d states 1 to 9 points more of the valence edge, in one made the lowest empty state another band's, and moved the d states' centre up by up to 0.4 eV and the anion's p down by up to 0.6 in the five where those were compared, while another choice of orbitals often changes a share by 10 to 60% of itself."}, "notes": ["Our DFT code projects the states on free atoms' orbitals, made orthogonal by Löwdin's method, and our own script averages over energy, so counts and shares are approximate.", "A shell's centre is the mean energy of the middle 80% of its filled states, over all its element's atoms, and its marks are the means around their 10% and 90% points. Its count includes its share of the bonds, so a formally empty shell has one too.", "What a shell has below the lowest energy that is counted, as in the 2s bands of N, O and F, is left out, so its count can be short.", "Energies are from the valence-band top, and states are counted down to −12 eV, or −17 for Ge 4s. A shell may have gaps between its marks, so its centre is a mean and needn't be a level. Weight in a distant band can pull a mark far out, and the centre too.", "The U lowers the filled states of the shell that it acts on and raises the empty ones, so these figures depend on its size.", "The shares of the highest filled and the lowest empty state are means over any states that are degenerate with them. Those within 0.3 eV can differ, since a flatter band nearby can outweigh that state.", "The remaining notes are on the crystal's structure and ground state.", "In our tests on oxides, the gap in r²SCAN with a U missed measured ones by 0.5 eV on average, and was about as often too wide as too narrow.", "r²SCAN+U can choose the wrong magnetic order, or give one to a crystal that really has none."], "caution": "Some of these results are doubtful; see the notes after them.", "values": {"filled_shells": {"Fe 3d": {"electrons_per_atom": 6.2, "centre_eV": -3.29, "lower_mark_eV": -5.8, "upper_mark_eV": -0.3}, "Ge 4s": {"electrons_per_atom": 0.5, "centre_eV": -8.28, "lower_mark_eV": -8.4, "upper_mark_eV": -7.2}, "Ge 4p": {"electrons_per_atom": 1.0, "centre_eV": -5.52, "lower_mark_eV": -6.2, "upper_mark_eV": -3.8}, "O 2p": {"electrons_per_atom": 5.2, "centre_eV": -3.86, "lower_mark_eV": -6.5, "upper_mark_eV": -2.1}}, "shares_within_0.3_eV_of_the_valence_band_top_percent": {"Fe 3d": 90, "O 2p": 7, "Ge 4s": 1, "the rest": 1}, "shares_within_0.3_eV_of_the_conduction_band_bottom_percent": {"O 2p": 10, "Ge 4s": 8, "Fe 3d": 6, "the rest": 76}, "shares_of_the_highest_filled_state_percent": {"Fe 3d": 90, "O 2p": 7, "Ge 4s": 1, "the rest": 1}, "shares_of_the_lowest_empty_state_percent": {"Ge 4s": 8, "O 2p": 7, "Fe 3d": 4, "the rest": 81}}, "structure": {"cell": {"a": 6.437, "b": 5.41, "c": 5.007}, "sites": [["Li", "4b", 0.2497, 0.1683, 0], ["Fe", "2a", 0, 0.6854, 0.007], ["Ge", "2a", 0, 0.3324, 0.4919], ["O", "2a", 0, 0.3258, 0.1403], ["O", "2a", 0, 0.644, 0.5958], ["O", "4b", 0.2243, 0.1787, 0.6073]], "relaxed_in": "r²SCAN+U (U = 2.5 eV on Fe)", "starting_structure": "a calculated one from the Materials Project"}, "ground_state": {"method": "r²SCAN+U", "program": "our DFT code", "energy_above_hull_meV_per_atom": 0, "magnetic_order": "antiferromagnetic"}, "notes_on_the_results": {"notes": ["The rest of the states lies in shells that aren't named, such as most elements' outer s, or in no orbital, as between the atoms. At the conduction-band bottom it is so large that the named shells are a poor description. Most metals' empty p shells aren't projected on, so their neighbours' counts and shares take in part of that weight.", "The remaining notes are on the crystal's structure and ground state.", "The lowest calculated mixture of competing phases rests on the fitted energy of Fe, with which that metal's compounds are usually off by 0.1 eV for each of its atoms, and seldom by over 0.3. Alloys and other metal-rich compounds of Fe are left out in r²SCAN+U, and one of them might lower the mixture.", "The electrons with a U may settle in several states, and this is the lowest that a search found in this cell."]}, "run_times": {"this_property": ["Our DFT code, r²SCAN+U single point with density of states (32 atoms, 80 k-points, 490-point k-mesh for the density of states, spin-polarised): 3.9 min on 16 vCPUs (Intel Xeon)."]}}